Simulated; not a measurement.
{"guest": "Pd", "face": "Al₃Sc(111)", "about": "Pd in place of Sc, from the face inwards. That bears on whether it gathers at the face of a growing film of Al3Sc, or is buried in it. The face was cut from the crystal with a = 4.09 Å, with Al and Sc outermost.", "method": "Plane-wave PAW DFT in VASP 6.6.1, with its usual datasets at 450 eV. rev-vdW-DF2 made the structures, from the proposals of the learned potential PET-MAD. RPBE, BEEF-vdW and r²SCAN+rVV10 are single points on those, with all lengths scaled to each one's own lattice. The face is an ideal one, in a small cell with no other defect, and energies are electronic unless they say otherwise. The slab is Al54Sc18, 12.0 Å thick with its lowest 24 atoms held, in a cell of 0.87 nm² by 25.3 Å. Its k-mesh is 2×2 shifted for structures and 4×4 shifted for energies, which are extrapolated from a Gaussian smearing of 0.2 eV, and have a dipole correction. The slab's runs have no spin, and each state was tested for a magnet from one start in rev-vdW-DF2. Against rev-vdW-DF2's, lengths are +1.1% in RPBE, +0.1% in BEEF-vdW, -0.3% in r²SCAN+rVV10. The guest is counted from solid Pd, and the atom that it replaces from solid Sc, which needn't be in equilibrium with this compound.", "search": "One Sc atom was replaced in each of 3 of its planes. At each site, PET-MAD relaxed 32 starts up to 1.5 Å off the site, and DFT the lowest one or two that stayed within 2.4 Å of it and left the other atoms on theirs. Any structure in which whole planes of the film had slid was set aside, even if lower, since these values are for the unfaulted film. The guest may be lower between the atoms, on top of the face, or where a neighbour has filled the site, none of which is sought here, and nor is any barrier.", "known_errors": ["Our check against measurements, mostly quoted ones, had only lone atoms in pure metals, with no halogen and only two on a lattice site. It added the interstitials' zero-point energies. For the deepest H's energy against the enthalpy of solution in the bulk, in 14 cases (H), rev-vdW-DF2 was off by a mean 0.11 eV (24% of their mean size), and by 21% in the changes between them, which met our mark. The first figure is 42% in RPBE, 52% in BEEF-vdW and 23% in r²SCAN+rVV10. For the face's state against the deepest, beside the enthalpy of segregation, in 15 cases (C, S, Si and H), rev-vdW-DF2 was off by a mean 0.29 eV (23% of their mean size), and by 56% in the changes between them, which missed our mark. The first figure is 25% in RPBE, 25% in BEEF-vdW and 30% in r²SCAN+rVV10. Those on a lattice site were off by 0.70 eV (50%) and 0.75 eV (79%), against measurements that we had marked beforehand as weak.", "In random samples, the differences between a case's states and tops moved by a mean 0.01 eV (1% of their mean size) and at most 0.10 eV, in 174 cases, with two more k-points each way in rev-vdW-DF2. Lone atoms' formation energies then moved by a mean 0.01 eV (1% of their mean size) and at most 0.14 eV, in 171 cases. The Bader charges' grid wasn't tested.", "Our DFT code, a second code with its own datasets, differed on the energies between states and tops by a mean 0.02 eV (1% of their mean size) and at most 0.14 eV, in 122 cases, and in r²SCAN+rVV10 by a mean 0.02 eV (1% of their mean size) and at most 0.15 eV, in 122 cases. It didn't repeat the formation energies.", "On lattice sites, a larger slab moved those differences in rev-vdW-DF2 by a mean 0.11 eV (13% of their mean size) and at most 0.53 eV, in 18 cases, and the formation energies by a mean 0.09 eV (5% of their mean size) and at most 0.59 eV, in 20 cases.", "Between the atoms, a larger slab moved those differences in rev-vdW-DF2 by a mean 0.08 eV (4% of their mean size) and at most 0.37 eV, in 9 cases, and the formation energies by a mean 0.05 eV (4% of their mean size) and at most 0.20 eV, in 9 cases.", "With three times the starts, on the same potential, 1 of 119 states and 1 of 15 tops were new or over 0.05 eV lower."], "sites": [{"site_under_the_outermost_atoms_Å": 0.2, "the_guest_lies": "in the site", "formation_energy_eV": {"rev-vdW-DF2": 0.53, "RPBE": 0.44, "BEEF-vdW": 0.5, "r²SCAN+rVV10": 0.62, "range": "0.18 eV, 34% of their mean size", "signs": "agree"}, "energy_over_that_at_4.9_Å_eV": {"rev-vdW-DF2": -0.72, "RPBE": -0.62, "BEEF-vdW": -0.74, "r²SCAN+rVV10": -0.82, "range": "0.20 eV, 28% of their mean size", "signs": "agree"}, "in_rev-vdW-DF2": {"move_off_the_site_Å": 0.52, "height_over_the_clean_face's_outermost_atoms_Å": -0.55, "nearest_neighbours_Å": {"Al": [2.52, 2.54, 2.63, 2.63, 2.81, 2.9, 2.94]}, "bader_charge_e": -1.89, "largest_move_of_a_film_atom_Å": 0.13, "it_and_its_neighbours_Å": "Pd 0.00 0.00 -0.55; Al 1.48 0.37 -2.56; Al -1.10 -1.11 -2.55; Al 2.33 -1.08 -0.01; Al -0.27 -2.57 -0.06; Al -1.06 1.78 -2.44; Al 2.23 1.80 -0.12; Al -2.70 -1.08 -0.13"}}, {"site_under_the_outermost_atoms_Å": 2.6, "the_guest_lies": "in the site", "formation_energy_eV": {"rev-vdW-DF2": 0.72, "RPBE": 0.55, "BEEF-vdW": 0.67, "r²SCAN+rVV10": 0.85, "range": "0.30 eV, 43% of their mean size", "signs": "agree"}, "energy_over_that_at_4.9_Å_eV": {"rev-vdW-DF2": -0.53, "RPBE": -0.51, "BEEF-vdW": -0.57, "r²SCAN+rVV10": -0.58, "range": "0.07 eV, 13% of their mean size", "signs": "agree"}, "in_rev-vdW-DF2": {"move_off_the_site_Å": 0.4, "height_over_the_clean_face's_outermost_atoms_Å": -2.82, "nearest_neighbours_Å": {"Al": [2.61, 2.62, 2.63, 2.63, 2.84, 2.86, 2.87, 2.97, 3.14, 3.14]}, "bader_charge_e": -1.71, "largest_move_of_a_film_atom_Å": 0.17, "it_and_its_neighbours_Å": "Pd 0.00 0.00 -2.82; Al -0.50 1.44 -4.94; Al -0.50 -1.46 -4.93; Al -2.18 1.44 -2.52; Al -2.18 -1.44 -2.53; Al 1.97 -0.01 -4.87; Al 0.35 2.83 -2.54; Al 0.36 -2.83 -2.54; Al -1.28 0.00 -0.15; Al 2.79 1.41 -2.53; Al 2.79 -1.42 -2.53"}}, {"site_under_the_outermost_atoms_Å": 4.9, "the_guest_lies": "in the site", "formation_energy_eV": {"rev-vdW-DF2": 1.25, "RPBE": 1.06, "BEEF-vdW": 1.24, "r²SCAN+rVV10": 1.43, "range": "0.37 eV, 30% of their mean size", "signs": "agree"}, "in_rev-vdW-DF2": {"move_off_the_site_Å": 0.62, "height_over_the_clean_face's_outermost_atoms_Å": -4.53, "nearest_neighbours_Å": {"Al": [2.54, 2.56, 2.56, 2.58, 2.81, 2.85, 2.9, 2.93]}, "bader_charge_e": -1.93, "largest_move_of_a_film_atom_Å": 0.12, "it_and_its_neighbours_Å": "Pd 0.00 0.00 -4.53; Al 1.04 1.06 -2.47; Al -1.49 -0.40 -2.49; Al 0.20 2.52 -4.94; Al -2.32 1.04 -4.94; Al 1.01 -1.80 -2.62; Al 2.64 0.99 -4.94; Al -2.22 -1.81 -4.94; Al -0.59 0.98 -7.23"}}], "run_times": ["rev-vdW-DF2 single points on a crystal at several volumes in VASP, 3 runs (1 to 4 atoms): 374 to 442 s each on 16 vCPUs (AMD EPYC).", "RPBE single points on a crystal at several volumes in VASP, 3 runs (1 to 4 atoms): 25 to 56 s each on 16 vCPUs (AMD EPYC).", "BEEF-vdW single points on a crystal at several volumes in VASP, 3 runs (1 to 4 atoms): 225 to 589 s each on 16 vCPUs (AMD EPYC, Intel Xeon).", "r²SCAN+rVV10 single points on a crystal at several volumes in VASP, 3 runs (1 to 4 atoms): 84 to 231 s each on 16 vCPUs (AMD EPYC).", "a search with the learned potential PET-MAD, 4 runs (72 atoms): 46 to 64 s each on 16 vCPUs (AMD EPYC, Intel Xeon).", "rev-vdW-DF2 relaxation of a slab in VASP, with the learned potential PET-MAD choosing the steps, 6 runs (72 atoms): 305 to 864 s each on 16 vCPUs (AMD EPYC).", "rev-vdW-DF2 single point on a slab in VASP, with Bader's charges by critic2, 4 runs (72 atoms): 544 to 763 s each on 16 vCPUs (AMD EPYC, Intel Xeon).", "RPBE, BEEF-vdW and r²SCAN+rVV10 single points on a slab in VASP, 4 runs (72 atoms): 2,801 to 5,097 s each on 16 vCPUs (AMD EPYC, Intel Xeon).", "rev-vdW-DF2 test for spin in VASP, 4 runs (72 atoms): 762 to 968 s each on 16 vCPUs (AMD EPYC, Intel Xeon)."]}